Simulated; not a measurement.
{"formula": "SrSc2F8", "space_group": "C2/m", "property": "point defect", "of": {"defect": "F vacancy", "site": ["F", "4i", 0.3928, 0, 0.2216]}, "method": {"name": "DD-RSH-CAM supercell at one k-point, with the atoms held where r²SCAN left them after a search in PBEsol, and corrected for its size", "program": "VASP 6.6.1, with our DFT code for the band gap and the permittivities, and pydefect 0.10.1 for the correction", "known_error": "Seven anion vacancies' levels were 0.2 eV from measured ones on average."}, "notes": ["Charges from +1 to −1 were calculated, in a supercell of 66 atoms whose images lie 9.5 Å apart. There, at one mean-value k-point, away from Γ, VASP relaxed nine defect structures with PBEsol, and then, with r²SCAN, the best at each charge that the defect held. A relaxation stops, often at its first step in the second functional, once it is predicted to gain under 4 meV more in the first or 8 meV in the second, and that gain is counted. One that runs out of steps may have up to 50 meV left. The size correction (after Kumagai and Oba) uses a static permittivity of 10.9 to 13.7 by axis. Of three sites it is on the one that is lowest at a charge of +1, by 0.05 and 0.69 eV in PBEsol. Its other charges were started only there, and on another site its levels may differ.", "The remaining notes are on the crystal's structure and ground state.", "The gap of a halide in r²SCAN is typically 25 to 35% too narrow, by our tests."], "caution": "Some of these results are doubtful; see the notes after them.", "structure": {"cell": {"a": 6.547, "b": 9.784, "c": 4.026, "beta": 100.07}, "sites": [["Sr", "2a", 0, 0, 0], ["Sc", "4h", 0, 0.3237, 0.5], ["F", "4g", 0, 0.2593, 0], ["F", "4i", 0.3928, 0, 0.2216], ["F", "8j", 0.1894, 0.1388, 0.5674]], "relaxed_in": "r²SCAN", "starting_structure": "a calculated one from the Alexandria database"}, "values": {"host_band_gap_eV": 11.94, "stable_charges": [1, 0, -1], "transition_levels": [{"charges": "+1/0", "above_valence_band_eV": 9.94, "below_conduction_band_eV": 2.0}, {"charges": "0/-1", "above_valence_band_eV": 10.66, "below_conduction_band_eV": 1.29}]}, "ground_state": {"method": "r²SCAN", "program": "our DFT code", "energy_above_hull_meV_per_atom": 13, "magnetic_order": "none"}, "notes_on_the_results": {"notes": ["VASP then ran DD-RSH-CAM on three of the defect's structures and on the perfect cell, with the atoms held. Those are the states that were stable in r²SCAN or might become so, and the hybrid hasn't tested any other charge. The valence-band top is the perfect cell's highest level, moved by r²SCAN's step from its k-point to the true top, and the gap of 11.9 eV is DD-RSH-CAM's by our DFT code. DD-RSH-CAM's share of exact exchange falls from 100% at short range to 38% at long range, which is the inverse of the crystal's electronic permittivity, and is half way between at 0.3 Å.", "As the Fermi level rises through the gap, the defect's charge goes from +1 to 0, then −1. (+1/0) lies 9.94 eV above the valence-band top and 2.00 eV below the conduction-band bottom. (0/−1) lies 10.66 eV above the valence-band top and 1.29 eV below the conduction-band bottom.", "Counting from the valence-band top, the study from r²SCAN's energies, in HSE06's gap of 8.1 eV, has (+1/0) at 7.03 eV; (0/−1) at 7.86 eV. That puts (+1/0) 1.07 eV and (0/−1) 0.25 eV below HSE06's conduction-band bottom.", "At a charge of +1, its 2 nearest Sc (at first 2.11 Å away) move about 0.2 Å outwards, its 4 nearest F (at first 2.43 to 2.49 Å away) move by 0.2 to 0.6 Å inwards, and its nearest Sr (at first 2.57 Å away) moves about 0.15 Å outwards. At a charge of 0, with one unpaired electron and 89% of the atoms' spin on two Sc, its 2 nearest Sc (at first 2.11 Å away) move by under 0.05 Å on average, its 4 nearest F (at first 2.43 to 2.49 Å away) move about 0.1 Å inwards, and its nearest Sr (at first 2.57 Å away) moves about 0.05 Å outwards. At a charge of −1, its 2 nearest Sc (at first 2.11 Å away) move about 0.1 Å inwards, its 4 nearest F (at first 2.43 to 2.49 Å away) move by under 0.05 Å on average, and its nearest Sr (at first 2.57 Å away) moves about 0.1 Å inwards.", "In the study in r²SCAN, the last electron at a charge of −1 is bound hardly more deeply, if at all, than one that traps itself in the perfect crystal, which gains 1.24 eV with its self-interaction avoided. So it may belong or pass to the host, and that charge may not be stable. In our tests on seven alkali halides, DD-RSH-CAM's gap was within 0.45 eV of the measured one in five, and 0.8 and 1.3 eV too wide in the two fluorides. So this gap may be too wide, and levels may lie nearer one edge or both than is given."]}, "run_times": {"this_property": ["Our DFT code, r²SCAN DFPT permittivity and Born charges with their ground state (11 atoms, 80 k-points, further k-points of its own for the field's response): 9 s on 16 vCPUs (AMD EPYC).", "Our DFT code, RPA@r²SCAN dielectric matrix at one q-point with its ground state (11 atoms, 5 k-points, 1,139 empty bands, 150 eV screening cutoff): 18 s on 16 vCPUs (Intel Xeon).", "Our DFT code, DD-RSH-CAM single point (11 atoms, 45 k-points): 32 s on 16 vCPUs (Intel Xeon).", "Our DFT code, DD-RSH-CAM's screened stand-in single point with band energies (11 atoms, 45 k-points, bands at 3 k-points): 19 s on 16 vCPUs (AMD EPYC).", "Our DFT code, r²SCAN single point (11 atoms, 80 k-points): 13 s on 4 vCPUs (Intel Xeon).", "Our DFT code, HSE06 single point with band energies (11 atoms, 45 k-points, bands at 3 k-points): 24 s on 16 vCPUs (AMD EPYC).", "Our DFT code, r²SCAN single point with band energies (11 atoms, 175 k-points, bands at 4 k-points): 20 s on 4 vCPUs (Intel Xeon).", "Our DFT code, r²SCAN DFPT Γ-point phonons, permittivity and Born charges with their ground state (11 atoms, 80 k-points, further k-points of its own for the field's response): 18 s on 16 vCPUs (AMD EPYC).", "pydefect, finite-size charge corrections, 10 runs: 2 to 3 s each on 4 vCPUs, summing to 23 s.", "Its runs, timed or not, include those on the perfect crystal, and the semilocal search for the defect's structures."]}}